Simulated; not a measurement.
{"title": "On amorphous ZrF₄, one Zr atom takes 2 NH₃", "sort": "ligand addition", "process": "A model of a step in thermal atomic layer etching. Materials and reagents are varied systematically, so this pair needn't be a known or workable etch.", "surface": "amorphous ZrF₄. The reacting atom is one of the top Zr atoms, chosen for its low coordination. It starts with 6 F as neighbours, of which 1 F is terminal.", "notation": "Each energy is that of its equation's right side less the left, so it's negative where energy is released. What isn't in square brackets is a gas.", "series": [{"series": "On fluorides and fluorinated surfaces, a metal atom takes 2 NH₃", "what_changes": "the surface", "here": "amorphous ZrF₄"}, {"series": "On surfaces of ZrF₄, a metal atom takes 2 NH₃", "what_changes": "the face or the site", "here": "amorphous ZrF₄"}, {"series": "On amorphous ZrF₄, one Zr atom takes 2 of a neutral base", "what_changes": "the ligand", "here": "NH₃"}, {"series": "On amorphous ZrF₄, one Zr atom takes one NH₃ after another", "what_changes": "their number", "here": 2}], "method": {"slab": "The slab is the lowest of 16 melts that were quenched within about 25 ps by the learned potential PET-MAD with D3(BJ). Both its sides were relaxed in r²SCAN+rVV10 before its lowest atoms were held. For this record DFT relaxed all but the 29 held atoms of the slab's 105 (Zr₂₁F₈₄), in a periodic cell of 11.80 by 11.80 Å at 90° (1.39 nm²) that is 32.5 Å high.", "dft": "Plane-wave PAW DFT in our DFT code, with a cutoff of 570 eV (around which the plane waves fade out), the Γ point alone, Gaussian smearing of 0.02 eV and a dipole correction. Each gas is one molecule in a box, at the same cutoff. Structures were converged on r²SCAN+rVV10's own forces, to 0.03 eV/Å unless a doubt says otherwise, by our optimiser, in which a learned potential only chooses the next point. Each energy is then a single point with a search for lower electronic states, magnetic ones included. The values in HSE06-D3(BJ), rev-vdW-DF2, RPBE and ωB97M-V are such single points on r²SCAN+rVV10's structures, and not those methods' own minima or saddles. RPBE has no dispersion term, so can put a state that dispersion binds, as it does a large adsorbed molecule, far too high.", "search": "Each changed surface was searched with the potential PET-MAD-S 1.6, learned from r²SCAN without spin, with D3(BJ) added, in 240 to 480 relaxations from random starts, short hot dynamics, ligands placed anew and hops of anions. Only forms in which every ligand is whole and bonded to the reacting atom, and no other metal atom has moved by over 1.6 Å, were counted. Those counts include a deeper search, from new starts and with more moves of anions, for the surface with 2 NH₃ on its Zr atom and the surface without its Zr atom and 4 F. Molecules' shapes and spins were searched with the learned potential OrbMol-v2. DFT relaxed the lowest one or few of each, and its own lowest is given. A lower form may exist."}, "known_errors": ["This sort of step hasn't been checked against measurements on surfaces.", "Those repeats were made without any deeper search. On halides, slabs with 1.5 to 2.1 times the atoms changed 12 cases' energies by 0.076 eV on average (2.1% of their mean size), and by at most 0.22. VASP, on the same structures and where it found the same total moments, changed 26 cases' energies by 0.035 eV on average (1.3% of their mean size), and by at most 0.18. A finer k-mesh changed 24 cases' energies by 0.007 eV on average (0.2% of their mean size), and by at most 0.08.", "With two or more ligands on the atom, one search alone can miss a far lower form. ", "Molecules and crystals passed our check of the changes between like cases, against measured or tabulated enthalpies, which include the vibrations that these energies lack. r²SCAN+rVV10's mean errors, with their shares of the enthalpies' mean size, were 0.17 eV (5%) for 19 sublimations of halides, 0.10 eV (9%) for 13 gaseous dimers and adducts, 0.31 eV (33%) for 9 gas reactions that each exchange two to four F for Cl (half of it from InF₃ alone) and 0.33 eV (35%) for 4 reactions that form gaseous acetylacetonates. In the first two groups its values mostly lie above the enthalpies. On r²SCAN+rVV10's structures the four shares were 4, 8, 50 and 52% in HSE06-D3(BJ); 11, 10, 39 and 46% in rev-vdW-DF2; 43, 42, 41 and 53% in RPBE; 4, 5, 35 and 24% in ωB97M-V.", "Energies are electronic ones, extrapolated to no smearing, with no zero-point, thermal or entropy terms and no spin–orbit coupling. They hold for this slab and coverage, and the slab's size wasn't varied for this case.", "These are differences between minima. No barrier was calculated, nor any decomposition of the ligands, and each gas is the one written molecule, though some would condense or form larger ones."], "doubts": ["An amorphous surface has many unlike sites, and this is one site of one small model."], "values": [{"quantity": "energy to take up the last ligand", "definition": "[the surface with 1 NH₃ on its Zr atom] + NH₃ → [the surface with 2 NH₃ on its Zr atom]", "eV": {"r²SCAN+rVV10": -1.39, "HSE06-D3(BJ)": -1.29, "rev-vdW-DF2": -1.22, "RPBE": -0.63, "ωB97M-V": -1.38}, "agreement": "The 4 methods with dispersion agree on the sign, and span 0.17 eV, or 12% of r²SCAN+rVV10's value. RPBE, without dispersion, has the same sign as r²SCAN+rVV10."}, {"quantity": "energy for the atom to leave with its ligands", "definition": "[the surface with 2 NH₃ on its Zr atom] → [the surface without its Zr atom and 4 F] + ZrF₄(NH₃)₂", "eV": {"r²SCAN+rVV10": 3.95, "HSE06-D3(BJ)": 3.8, "rev-vdW-DF2": 3.26, "ωB97M-V": 3.9}}, {"quantity": "energy for the atom to leave as its plain halide", "definition": "[the starting surface] → [the surface without its Zr atom and 4 F] + ZrF₄", "eV": {"r²SCAN+rVV10": 2.97, "HSE06-D3(BJ)": 2.73, "rev-vdW-DF2": 2.39, "ωB97M-V": 2.97}}, {"quantity": "energy of the whole removal from this site", "definition": "[the starting surface] + 2 NH₃ → [the surface without its Zr atom and 4 F] + ZrF₄(NH₃)₂", "eV": {"r²SCAN+rVV10": 1.06, "ωB97M-V": 1.07}}], "states": {"about": "All of these are r²SCAN+rVV10's, unless a key names another method. An atom's number is its place in the cell, and a bonded neighbour is any atom within about 1.3 times the sum of the covalent radii. A slab's gap and edges are those of the whole thin slab at its k-points, surface states and underside included, so they aren't the material's own. Where a molecule has no bound empty level, its LUMO is a state of its box. The dipole is the whole cell's, and is positive where its positive end is on top. Numbers differ from state to state. Positions are those of the reacting atom, its ligands and their bonded neighbours, or of the atoms around a vacancy, with the vacuum along +z.", "each": [{"state": "the starting surface", "formula": "Zr₂₁F₈₄", "bonded_neighbours_Å": {"Zr91": "F26 1.87, F61 2.02, F31 2.03, F56 2.04, F35 2.05, F71 2.12"}, "bonds_that_tie_it_to_the_surface_Å": {"Zr91": [2.02, 2.03, 2.04, 2.05, 2.12]}, "bader_charges_e": {"Zr91": 2.89}, "gap_eV": {"r²SCAN+rVV10": 5.57, "HSE06-D3(BJ)": 7.06}, "band_edges_from_the_vacuum_eV": {"r²SCAN+rVV10": {"highest_filled": -10.66, "lowest_empty": -5.09}, "HSE06-D3(BJ)": {"highest_filled": -11.84, "lowest_empty": -4.78}}, "dipole_e_Å": -0.31, "positions_Å": "F26 0.28 5.49 17.56; F31 -1.58 5.10 15.17; F35 2.39 5.20 15.39; F56 0.40 7.38 15.39; F61 0.55 3.36 15.47; F71 0.56 5.50 13.59; Zr91 0.37 5.36 15.69"}, {"state": "the surface with 1 NH₃ on its Zr atom", "formula": "Zr₂₁NH₃F₈₄", "other_starts_relaxed_by_dft_lie_higher_by_eV": [0.03, 0.03, 0.08], "bonded_neighbours_Å": {"Zr91": "F26 1.89, F56 2.06, F35 2.07, F71 2.10, F31 2.10, F61 2.14, N106 2.34"}, "bonds_that_tie_it_to_the_surface_Å": {"Zr91": [2.06, 2.07, 2.1, 2.1, 2.14]}, "ligands'_bonds_to_metal_atoms_Å": ["NH₃: N106–Zr91 2.34"], "rise_from_its_starting_place_Å": -0.1, "bader_charges_e": {"Zr91": 2.86, "N106": -1.14, "sum over the ligands": 0.15}, "gap_eV": {"r²SCAN+rVV10": 5.83, "HSE06-D3(BJ)": 7.09}, "dipole_e_Å": 0.35}, {"state": "the surface with 2 NH₃ on its Zr atom", "formula": "Zr₂₁N₂H₆F₈₄", "other_starts_relaxed_by_dft_lie_higher_by_eV": [0.0, 0.13, 0.13], "bonded_neighbours_Å": {"Zr91": "F26 1.91, F35 2.10, F31 2.11, F71 2.13, F56 2.14, F61 2.25, N106 2.37, N110 2.37"}, "bonds_that_tie_it_to_the_surface_Å": {"Zr91": [2.1, 2.11, 2.13, 2.14, 2.25]}, "ligands'_bonds_to_metal_atoms_Å": ["NH₃: N106–Zr91 2.37", "NH₃: N110–Zr91 2.37"], "rise_from_its_starting_place_Å": -0.05, "bader_charges_e": {"Zr91": 2.84, "N106": -1.14, "N110": -1.14, "sum over the ligands": 0.27}, "gap_eV": {"r²SCAN+rVV10": 5.69, "HSE06-D3(BJ)": 6.91}, "band_edges_from_the_vacuum_eV": {"r²SCAN+rVV10": {"highest_filled": -9.3, "lowest_empty": -3.61}, "HSE06-D3(BJ)": {"highest_filled": -10.2, "lowest_empty": -3.29}}, "dipole_e_Å": 0.77, "positions_Å": "F26 0.71 4.05 17.07; F31 -1.32 4.91 15.06; F35 2.62 5.20 14.89; F56 0.65 7.41 15.18; F61 0.76 3.35 14.57; F71 0.56 5.62 13.54; Zr91 0.66 5.32 15.64; N106 2.21 6.35 17.11; H107 2.82 5.63 17.48; H108 1.86 6.88 17.90; H109 2.81 6.97 16.57; N110 -0.78 6.41 17.18; H111 -1.74 6.32 16.83; H112 -0.60 7.41 17.27; H113 -0.76 5.99 18.10"}, {"state": "NH₃", "formula": "NH₃", "bader_charges_e": {"N1": -1.05}}, {"state": "the surface without its Zr atom and 4 F", "formula": "Zr₂₀F₈₀", "other_starts_relaxed_by_dft_lie_higher_by_eV": [0.04, 0.15, 0.18, 0.2], "bonded_neighbours_Å": {"F26": "Zr81 1.88", "F67": "Zr86 2.07, Zr82 2.27", "Zr81": "F26 1.88, F5 2.03, F22 2.06, F23 2.13, F55 2.13, F24 2.14, F15 2.39", "Zr82": "8 F at 1.87 to 2.27", "Zr86": "8 F at 2.04 to 2.71", "F34": "Zr90 1.88", "Zr100": "F20 1.88, F30 1.91, F47 2.07, F39 2.08, F45 2.10, F68 2.21", "Zr91": "F40 1.86, F33 2.06, F15 2.08, F19 2.12, F18 2.14, F1 2.26, F58 2.27"}, "gap_eV": {"r²SCAN+rVV10": 5.75, "HSE06-D3(BJ)": 7.24}, "dipole_e_Å": -0.05, "positions_Å": "F26 10.08 4.78 15.34; F34 16.35 15.96 15.55; F67 12.20 6.80 13.77; Zr81 9.21 3.91 13.92; Zr82 11.97 9.03 14.14; Zr86 11.76 6.28 11.81; Zr91 7.92 8.02 14.15; Zr100 13.15 12.91 14.83"}, {"state": "ZrF₄(NH₃)₂", "formula": "ZrN₂H₆F₄", "bonded_neighbours_Å": {"Zr1": "F5 1.93, F4 1.93, F3 1.96, F2 1.96, N10 2.45, N6 2.46"}, "bader_charges_e": {"Zr1": 2.77, "F2": -0.74, "F3": -0.74, "F4": -0.72, "F5": -0.72, "N6": -1.12, "N10": -1.12}, "homo_lumo_gap_eV": {"r²SCAN+rVV10": 7.19, "HSE06-D3(BJ)": 8.13}, "positions_Å": "Zr1 9.13 7.87 9.25; F2 8.07 6.24 9.44; F3 8.98 9.76 8.77; F4 10.01 7.97 10.97; F5 10.56 7.28 8.09; N6 7.22 8.62 10.59; H7 7.58 8.69 11.54; H8 6.44 7.97 10.61; H9 6.87 9.54 10.33; N10 7.86 7.80 7.15; H11 7.10 7.13 7.15; H12 8.54 7.49 6.46; H13 7.52 8.70 6.85"}, {"state": "ZrF₄", "formula": "ZrF₄", "bonded_neighbours_Å": {"Zr1": "F5 1.90, F3 1.90, F2 1.90, F4 1.90"}, "bader_charges_e": {"Zr1": 2.75, "F5": -0.69}}]}, "run_times": ["r²SCAN+rVV10 relaxation in our DFT code, with the learned potential PET-MAD choosing the steps, 19 runs (100 to 113 atoms): 50 to 453 s each on 16 vCPUs (AMD EPYC, Intel Xeon).", "r²SCAN+rVV10 single point in our DFT code, with a search for lower electronic states, 19 runs (100 to 113 atoms): 83 to 688 s each on 16 vCPUs (AMD EPYC, Intel Xeon).", "search for low forms with the learned potential PET-MAD and D3(BJ), 8 runs (100 to 113 atoms): 1,455 to 4,433 s each on 16 vCPUs (AMD EPYC, Intel Xeon).", "rev-vdW-DF2 single point in our DFT code, with a search for lower electronic states, 5 runs (100 to 113 atoms): 84 to 178 s each on 16 vCPUs (AMD EPYC, Intel Xeon).", "RPBE single point in our DFT code, with a search for lower electronic states, 5 runs (100 to 113 atoms): 38 to 149 s each on 16 vCPUs (AMD EPYC, Intel Xeon, Intel Xeon 6975P-C).", "HSE06-D3(BJ) single point in our DFT code, with a search for lower electronic states, 5 runs (100 to 113 atoms): 17 to 24 s each on one H100.", "ωB97M-V single point in our DFT code, with a search for lower electronic states, 5 runs (100 to 113 atoms): 43 to 83 s each on one H100.", "search for a molecule's low forms with the learned potential OrbMol-v2, 3 runs (5 to 13 atoms): 13 to 29 s each on 8 vCPUs (AMD EPYC, Intel Xeon).", "r²SCAN+rVV10 relaxation of a molecule in our DFT code, with the learned potential OrbMol-v2 choosing the steps, 3 runs (4 to 13 atoms): 15 to 52 s each on 16 vCPUs (AMD EPYC, Intel Xeon).", "r²SCAN+rVV10 single point of a molecule in our DFT code, with a search for lower electronic states, 3 runs (4 to 13 atoms): 36 to 154 s each on 8 vCPUs (AMD EPYC, Intel Xeon).", "rev-vdW-DF2 single point of a molecule in our DFT code, with a search for lower electronic states, 3 runs (4 to 13 atoms): 20 to 64 s each on 8 vCPUs (AMD EPYC, Intel Xeon).", "RPBE single point of a molecule in our DFT code, with a search for lower electronic states, 3 runs (4 to 13 atoms): 12 to 29 s each on 8 vCPUs (AMD EPYC, Intel Xeon).", "HSE06-D3(BJ) single point of a molecule in our DFT code, with a search for lower electronic states (4 atoms): 23 s on 8 vCPUs (AMD EPYC).", "ωB97M-V single point of a molecule in our DFT code, with a search for lower electronic states (4 atoms): 68 s on 8 vCPUs (AMD EPYC).", "HSE06-D3(BJ) single point of a molecule in our DFT code, with a search for lower electronic states (13 atoms): 34 s on 16 vCPUs (AMD EPYC).", "ωB97M-V single point of a molecule in our DFT code, with a search for lower electronic states (13 atoms): 118 s on 16 vCPUs (AMD EPYC).", "HSE06-D3(BJ) single point of a molecule in our DFT code, with a search for lower electronic states (5 atoms): 12 s on one H200.", "ωB97M-V single point of a molecule in our DFT code, with a search for lower electronic states (5 atoms): 14 s on one H200."]}